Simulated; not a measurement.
{"formula": "Y2ZnSnGe", "space_group": "Pmmn", "property": "Bader charges", "method": {"name": "r²SCAN, with Bader's analysis of the density", "program": "our DFT code", "known_error": "In our tests on over 100 crystals, our DFT code's and VASP's mean charges of an element differed by 0.01 e in the median, and by about 0.3 e at most, in perchlorates, where our DFT code's match a calculation with all the electrons."}, "notes": ["A Bader charge is not an oxidation state: in a salt it's usually smaller, and in an alloy it also counts how the atoms share the space.", "Our own script averages the atoms' charges, and gives any maximum of the density on a bond between two like atoms of a non-metal or metalloid to those atoms.", "Electrons between the atoms, as in an electride, count as an atom's unless the density has a maximum there.", "The values leave out spin–orbit coupling."], "structure": {"origin_choice": 2, "cell": {"a": 4.385, "b": 7.359, "c": 7.559}, "sites": [["Y", "4e", 0.25, 0.5052, 0.2189], ["Zn", "2a", 0.25, 0.25, 0.5944], ["Sn", "2b", 0.25, 0.75, 0.5982], ["Ge", "2a", 0.25, 0.25, 0.9183]], "relaxed_in": "r²SCAN", "starting_structure": "a calculated one from the Alexandria database"}, "values": {"mean_charges_e": {"Y": 1.65, "Zn": -0.26, "Sn": -1.26, "Ge": -1.79}, "mean_basin_volumes_Å3": {"Y": 17.2, "Zn": 18.5, "Sn": 35.1, "Ge": 34.0}}, "ground_state": {"method": "r²SCAN", "program": "our DFT code", "energy_above_hull_meV_per_atom": 64, "magnetic_order": "none"}, "run_times": {"this_property": ["Our DFT code, r²SCAN single point with Bader charges (10 atoms, 400 k-points): 45 s on 4 vCPUs (AMD EPYC)."]}}